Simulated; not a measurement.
{"material": "amorphous Ge₃₉Sb₂₅S₂₁Se₁₅", "family": "selector and phase-change alloys", "design": {"base": "Ge", "second": "Se", "second_percent": 15, "third": "S", "third_percent": 21, "fourth": "Sb", "fourth_percent": 25}, "nominal_atomic_percent": {"Ge": 39.0, "S": 21.0, "Sb": 25.0, "Se": 15.0}, "method": "One cell of this glass, which learned potentials quenched from the melt and DFT then relaxed. One cell's values scatter about the glass's. The melts were cooled under a load, which was chosen to bring six trial glasses near their measured densities. So fast a quench leaves more disorder than a real glass has, and the composition may really crystallise or unmix. VASP then calculated the cells in r²SCAN+rVV10 at one k-point, without spin. A cell counts as relaxed if no force is over 0.15 eV/Å. A learned potential proposes how the ions follow a strain or a field, and directions in which it slides are pinned. That can leave one cell's modulus a fifth too high. The moduli are Voigt's averages, an upper bound. Neighbours are counted within 0.4 Å of the sum of their covalent radii but not across four-membered rings, and their means are over the atoms. The mean bond length averages each kind of bond's median. The formation energy is from the elements' crystals and molecules, whose runs had their own cutoff and k-meshes, with no correction. The electrons' responses are plain r²SCAN's. The spectrum is of independent electrons on a finer mesh, with the empty bands raised by HSE06's shift. Tauc's line is fitted where α is 100,000 to 400,000 per cm. The index is at 1550 nm, from that spectrum alone. The index leaves out the defects' absorption, below the Tauc gap or under 0.25 eV in r²SCAN. A nearly gapless cell's index can be a fifth from the others'.", "check_against_measurements": {"summary": "Against measurements on chalcogenide films and glasses, this method's mean error, and its root-mean-square error in a change, were: density 3% low and 4% (32 cases, and 1 with no value); Young's modulus 14% low and 20% (32 cases); index 7% high and 11% (18 cases); dielectric constant κ 4% high and 24% (8 cases, and 2 with no value); Tauc gap 22% low and 29% (27 cases). Over amorphous materials of all sorts, they were 1% high and 2% for 50 bond lengths, and 1% high and 13% for 53 coordination numbers. Between like materials the Tauc gap did no better than predicting no change. There were too few cases to judge dielectric constant κ. No formation energy or thermal conductivity was compared.", "properties": {"density": {"bar": "met", "least_change_taken_as_resolved": "10%"}, "Young's modulus": {"bar": "missed, with an error in a change of 20%, against a bar of 13% and 44% for predicting no change", "least_change_taken_as_resolved": "22%"}, "refractive index": {"bar": "missed, with an error in a change of 11%, against a bar of 3.5% and 22% for predicting no change", "least_change_taken_as_resolved": "13%"}, "mean bond length": {"bar": "missed, with an error in a change of 2.7% among films, against a bar of 2% and 22% for predicting no change", "least_change_taken_as_resolved": "4%"}, "mean coordination number": {"bar": "missed, with an error in a change of 13% (15% among films), against a bar of 10% and 69% for predicting no change", "least_change_taken_as_resolved": "17%"}}, "failed": {"Tauc gap, between like materials": "an error in a change of 29%, against a bar of 9% and 24% for predicting no change"}}, "atoms_in_the_cell": {"Ge": 38, "S": 21, "Sb": 24, "Se": 15}, "density_g_per_cm3": 4.696, "youngs_modulus_gpa": 32.808, "mean_coordination": 3.041, "mean_bond_length_angstrom": 2.521, "formation_energy_ev_per_atom": -0.051, "bulk_modulus_gpa": 22.866, "shear_modulus_gpa": 13.01, "failures": [], "structure_from_the_learned_potential": {"cubic_cell_side_angstrom": 13.849, "positions_angstrom": {"Ge": [[13.845, 10.975, 5.373], [3.794, 13.313, 5.829], [6.548, 0.385, 10.655], [6.516, 2.882, 11.277], [3.403, 0.929, 3.885], [5.995, 12.296, 5.453], [12.126, 1.944, 10.274], [2.619, 8.538, 7.102], [3.191, 1.692, 0.115], [13.162, 12.697, 12.538], [11.237, 9.668, 9.433], [7.406, 6.955, 9.976], [5.63, 4.007, 2.782], [13.655, 9.672, 8.705], [12.249, 4.969, 0.719], [3.864, 6.869, 0.565], [11.513, 9.15, 11.877], [11.574, 13.792, 6.142], [10.015, 2.052, 4.207], [7.101, 5.317, 11.876], [8.804, 0.416, 5.726], [10.706, 7.568, 8.124], [0.741, 2.152, 13.611], [4.042, 6.935, 10.854], [13.731, 8.297, 12.423], [1.524, 12.539, 6.577], [13.841, 3.29, 11.507], [1.867, 9.746, 12.829], [3.399, 13.751, 12.234], [0.194, 6.763, 0.573], [9.327, 7.98, 4.687], [3.305, 9.267, 0.921], [4.845, 1.743, 2.01], [3.221, 3.094, 10.622], [10.398, 10.184, 1.821], [9.476, 7.966, 12.623], [6.314, 0.409, 8.204], [1.818, 9.162, 2.828]], "S": [[11.734, 0.534, 3.822], [0.284, 8.955, 6.529], [6.842, 0.278, 4.452], [1.435, 4.275, 10.06], [12.844, 0.7, 13.782], [4.325, 1.03, 7.335], [8.577, 3.084, 10.262], [12.475, 4.88, 12.211], [11.195, 7.72, 5.954], [0.972, 7.11, 2.703], [12.446, 6.257, 8.844], [12.059, 8.953, 2.643], [11.806, 11.473, 6.121], [3.954, 3.416, 12.731], [8.02, 1.66, 7.47], [3.953, 5.604, 2.508], [5.634, 6.967, 12.966], [2.694, 2.898, 4.646], [5.145, 12.611, 11.481], [2.116, 6.119, 13.257], [8.239, 8.813, 10.922]], "Sb": [[10.217, 12.15, 8.845], [6.843, 10.614, 13.559], [9.388, 2.651, 1.653], [9.304, 12.017, 3.443], [5.287, 7.624, 3.627], [11.007, 11.329, 13.276], [8.852, 13.031, 11.317], [8.393, 8.597, 1.131], [12.845, 4.43, 7.15], [3.532, 9.631, 4.747], [5.285, 6.373, 6.249], [0.281, 2.031, 4.222], [13.614, 10.865, 2.705], [9.949, 1.85, 11.876], [7.04, 10.28, 4.097], [6.0, 3.679, 5.421], [8.432, 5.351, 4.849], [12.778, 13.217, 9.871], [7.044, 1.342, 0.542], [11.165, 4.442, 4.651], [1.379, 11.79, 9.144], [1.05, 7.675, 9.975], [8.415, 12.764, 0.8], [7.969, 5.104, 2.013]], "Se": [[4.865, 10.982, 1.409], [11.255, 2.716, 8.193], [2.727, 6.159, 6.506], [3.118, 9.383, 10.832], [7.954, 9.204, 6.265], [5.457, 7.925, 9.09], [0.318, 3.577, 1.577], [1.706, 12.187, 13.162], [0.268, 0.731, 6.662], [2.322, 0.896, 10.365], [5.099, 3.732, 9.383], [8.823, 6.096, 8.262], [6.82, 12.002, 7.678], [1.388, 0.096, 2.857], [9.356, 5.596, 12.628]]}}, "structure_relaxed_by_dft": {"cubic_cell_side_angstrom": 13.866, "positions_angstrom": {"Ge": [[0.032, 11.005, 5.361], [3.902, 13.337, 5.689], [6.549, 0.212, 10.612], [6.446, 2.602, 11.62], [3.499, 0.999, 3.777], [6.108, 12.341, 5.209], [12.119, 1.945, 10.29], [2.528, 8.444, 7.218], [3.242, 1.685, 13.835], [13.309, 12.573, 12.658], [11.191, 9.681, 9.464], [7.371, 6.955, 10.046], [5.621, 4.082, 2.64], [13.595, 9.75, 8.713], [12.322, 4.998, 0.705], [3.945, 6.949, 0.538], [11.485, 9.333, 11.927], [11.759, 0.067, 6.289], [10.088, 2.152, 4.259], [7.037, 5.33, 12.001], [8.853, 0.441, 5.754], [10.607, 7.597, 8.117], [0.764, 2.101, 13.541], [4.081, 7.05, 10.866], [13.744, 8.549, 12.549], [1.598, 12.611, 6.452], [13.84, 3.324, 11.496], [1.99, 9.877, 12.91], [3.494, 13.715, 12.152], [0.216, 6.862, 0.606], [9.171, 7.76, 4.559], [3.393, 9.302, 0.968], [4.886, 1.831, 1.845], [3.206, 3.144, 10.625], [10.396, 10.114, 1.813], [9.471, 8.062, 12.568], [6.425, 0.288, 8.15], [1.94, 9.139, 2.915]], "S": [[11.892, 0.621, 3.836], [0.209, 8.983, 6.563], [7.017, 0.319, 4.258], [1.395, 4.273, 9.985], [12.92, 0.648, 13.806], [4.356, 0.853, 7.395], [8.528, 2.866, 10.577], [12.55, 4.98, 12.221], [10.948, 8.075, 5.968], [0.992, 7.127, 2.754], [12.451, 6.365, 8.704], [12.143, 8.884, 2.523], [11.92, 11.595, 6.168], [3.752, 3.584, 12.768], [7.924, 1.773, 7.387], [3.99, 5.673, 2.395], [5.65, 7.246, 12.91], [2.936, 3.003, 4.61], [5.044, 12.426, 11.246], [2.137, 6.342, 13.229], [8.209, 8.892, 10.872]], "Sb": [[10.241, 12.167, 8.815], [6.881, 10.751, 13.623], [9.491, 2.657, 1.656], [9.516, 11.922, 3.585], [5.528, 7.467, 4.391], [10.914, 11.513, 13.393], [8.84, 12.745, 11.216], [8.326, 8.583, 1.057], [12.805, 4.42, 7.197], [3.627, 9.541, 4.938], [4.977, 5.816, 6.725], [0.117, 2.03, 4.093], [13.69, 10.802, 2.694], [10.004, 1.525, 11.969], [7.115, 10.325, 3.756], [5.391, 3.345, 5.237], [8.423, 5.162, 5.024], [12.75, 13.208, 9.972], [7.164, 1.351, 0.532], [11.218, 4.597, 4.678], [1.303, 11.889, 9.045], [1.025, 7.831, 10.087], [8.535, 12.763, 1.017], [8.047, 5.1, 2.097]], "Se": [[4.908, 11.05, 1.509], [11.106, 2.837, 8.325], [2.416, 6.054, 6.615], [3.066, 9.481, 10.792], [7.347, 8.851, 5.958], [5.471, 8.058, 9.079], [0.42, 3.604, 1.494], [1.956, 12.271, 13.402], [0.439, 0.862, 6.618], [2.305, 0.931, 10.393], [5.186, 3.638, 9.516], [8.774, 6.07, 8.295], [6.936, 11.932, 7.422], [1.428, 0.171, 2.84], [9.418, 5.709, 12.468]]}}, "run_times": ["melt and quench on a learned NEP in LAMMPS, and an anneal on PET-MAD-S 1.6, 6 runs (98 to 102 atoms): 1,167 to 1,665 s each on 4 vCPUs (AMD EPYC).", "r²SCAN+rVV10 relaxation in VASP, 6 runs (98 to 102 atoms): 914 to 2,158 s each on 16 vCPUs (AMD EPYC).", "r²SCAN response to a field in VASP, 2 runs (98 to 102 atoms): 2,520 to 5,733 s each on 16 vCPUs (AMD EPYC).", "r²SCAN+rVV10 force constants in VASP, 2 runs (98 to 102 atoms): 490 to 626 s each on 16 vCPUs (AMD EPYC).", "r²SCAN+rVV10 elastic constants in VASP, 6 runs (98 to 102 atoms): 631 to 1,613 s each on 16 vCPUs (AMD EPYC, Intel Xeon).", "HSE06 levels in VASP, 4 runs (98 to 102 atoms): 174 to 224 s each on 16 vCPUs (AMD EPYC, Intel Xeon).", "r²SCAN optical spectrum in VASP, 4 runs (98 to 102 atoms): 306 to 1,028 s each on 16 vCPUs (AMD EPYC, Intel Xeon).", "r²SCAN response to a field in VASP, with no result, 2 runs: 101 to 136 s each on 16 vCPUs (AMD EPYC)."]}